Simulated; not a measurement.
{"formula": "Hf3CoN", "space_group": "Cmcm", "property": "magnetic ordering temperature, exchange couplings and magnons", "method": {"name": "r²SCAN linear response, with a classical Monte Carlo", "program": "The DFT code and UppASD 6.0.2"}, "notes": ["The spins are turned slightly, with all the electrons free to relax, and the energy is mapped on E = −Σ J e·e over pairs of unit vectors, so a positive J favours parallel spins.", "The Curie–Weiss temperature is much rougher than an ordering temperature, and can have the wrong sign where couplings compete.", "A coupling's neighbours are the number of such pairs that an atom of its first site has, on average.", "The values leave out spin–orbit coupling.", "The remaining notes are on the crystal's structure and ground state.", "r²SCAN can give a metal moments that are too large, or that the real one lacks, and can choose the wrong order."], "caution": "Some of these results are doubtful; see the notes after them.", "structure": {"cell": {"a": 3.237, "b": 11.065, "c": 8.641}, "sites": [["Hf", "4c", 0, 0.0636, 0.25], ["Hf", "8f", 0, 0.3665, 0.0637], ["Co", "4c", 0, 0.7473, 0.25], ["N", "4a", 0, 0, 0]], "relaxed_in": "r²SCAN", "starting_structure": "a calculated one, made by putting other elements into a structure from the Materials Project or the Crystallography Open Database and relaxing it with the learned potential PET-OMat"}, "values": {"curie_temperature_K": 246, "mean_field_temperature_K": 358, "curie_weiss_temperature_K": 358, "model_keeps_the_order": true, "magnon_bandwidth_meV": 380, "mean_spins_with_what_they_induce_μB": {"Co": 0.73}, "chief_couplings": [{"pair": "Co–Co", "distance_Å": 3.24, "neighbours": 2, "J_meV": 25.6}, {"pair": "Co–Co", "distance_Å": 4.61, "neighbours": 4, "J_meV": 0.7}, {"pair": "Co–Co", "distance_Å": 5.76, "neighbours": 4, "J_meV": 2.4}, {"pair": "Co–Co", "distance_Å": 6.47, "neighbours": 2, "J_meV": 5.2}, {"pair": "Co–Co", "distance_Å": 6.5, "neighbours": 4, "J_meV": 1.6}, {"pair": "Co–Co", "distance_Å": 6.97, "neighbours": 2, "J_meV": 2.3}, {"pair": "Co–Co", "distance_Å": 9.17, "neighbours": 4, "J_meV": 1.3}]}, "ground_state": {"method": "r²SCAN", "program": "dft", "energy_above_hull_meV_per_atom": 0, "magnetic_order": "ferromagnetic"}, "notes_on_the_results": {"notes": ["In this calculation it is a metal.", "All of one atom's couplings add up to: Co +92.5 meV. The model fades them out between 12 and 24 Å, and each sum is of the faded ones, though the chief couplings are given whole.", "In the model this order is stable against every small turn, so no spiral, canting or other order lies lower.", "In one direction its order has next to no stiffness, since its layers or chains are hardly coupled or since couplings cancel, and a lone layer or chain of such spins never quite orders. So the Monte Carlo's figure is only an estimate: the temperature at which the order spreads across the finite sample that was simulated, or across one of its layers. Whether and where the real crystal orders would depend on its anisotropy and on quantum fluctuations, which are left out.", "The magnons are from linear spin-wave theory without anisotropy, and the stiffness D of ħω = Dq² is 606 meV Å², the geometric mean of three principal values that run from 160 to 1700. That is an exchange stiffness A of 2.3 pJ/m. But the long waves depend too much on distant couplings for that to be given as a value. The higher magnons would be broadened by the electrons' spin flips. The model holds these small moments at a fixed size, so its magnons may be far off.", "The response is on a k-mesh of 648 points, with a smearing of 0.1 eV.", "Moments this small change their size as they turn, which the model leaves out, so the temperatures may be wrong by a factor of two or more.", "A metal's distant couplings converge slowly. In our test on 142 metals of up to 16 atoms, by the force theorem, a k-mesh 1.5 times as fine, with the couplings faded out by 36 Å, changed the mean-field temperature by a median 1%. It changed those stiffnesses and magnon speeds that we would give as values by a median 3%, and one in ten by over 14%, and it reversed the order's stability against small turns in 9 of the metals."]}, "run_times": {"this_property": ["r²SCAN single point (10 atoms, 120 k-points, spin-polarised, light settings): 19 s on 4 vCPUs (AMD EPYC).", "r²SCAN single point with exchange couplings (10 atoms, 648 k-points, spin-polarised): 2.9 min on 16 vCPUs (Intel Xeon).", "UppASD, classical Heisenberg Monte Carlo temperature scan with the model's ground state and spin waves (2 spins and 746 couplings per cell, supercells of some thousands of spins): 6.4 min on 2 vCPUs (AMD EPYC).", "Together these used 61 vCPU-minutes."]}}